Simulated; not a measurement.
{"formula": "(C6H12N10)Cl2", "space_group": "P-1", "property": "effective masses", "method": {"name": "r²SCAN+rVV10 without spin–orbit coupling or phonons, as the bare bands' conductivity masses, averaged over each edge's carriers at 300 K", "program": "The DFT code and BoltzTraP2 26.3.1"}, "notes": ["A carrier's mass is the harmonic mean over directions.", "The distance to the next band is the least at one k-point, among the states within 0.1 eV of the edge.", "Values are capped at 50 mₑ. A heavier mass is only rough, and the interpolation's noise can make it far too light.", "Coordinates of k are in the reciprocal axes of the conventional cell.", "The remaining notes are on the crystal's structure and ground state.", "In a crystal of molecules, the gap in r²SCAN+rVV10 was typically 35 to 45% narrower than by G₀W₀ in our tests."], "caution": "Some of these results are doubtful; see the notes after them.", "structure": {"cell": {"a": 6.079, "b": 7.074, "c": 7.462, "alpha": 70.4, "beta": 82.5, "gamma": 86.38}, "sites": [["C", "2i", 0.0546, 0.2016, 0.2181], ["C", "2i", 0.2431, 0.64, 0.9063], ["C", "2i", 0.447, 0.5258, 0.9212], ["H", "2i", 0.1687, 0.1448, 0.957], ["H", "2i", 0.1993, 0.1578, 0.459], ["H", "2i", 0.1779, 0.486, 0.6203], ["H", "2i", 0.3087, 0.7005, 0.5009], ["H", "2i", 0.3419, 0.0495, 0.2967], ["H", "2i", 0.4881, 0.5215, 0.1998], ["N", "2i", 0.0468, 0.1929, 0.0429], ["N", "2i", 0.1298, 0.6931, 0.7455], ["N", "2i", 0.1348, 0.7073, 0.0371], ["N", "2i", 0.1654, 0.6388, 0.5814], ["N", "2i", 0.2068, 0.1278, 0.3339], ["Cl", "2i", 0.3756, 0.1545, 0.7069]], "relaxed_in": "r²SCAN+rVV10", "starting_structure": "a measured one from the Crystallography Open Database"}, "values": {"electron_mass_mₑ": 1.9, "electron_masses_by_direction_mₑ": {"at 4° from a": 0.72, "along b": 5.5, "normal to the ab plane": "over 50"}, "electron_density_of_states_mass_mₑ": 4.6, "effective_density_of_conduction_states_at_300_K_per_cm3": 2.5e+20, "conduction_bottom_at": "zone-boundary point k = (0, 0.5, 0.5)", "distance_to_the_next_conduction_band_eV": 2.72, "hole_mass_mₑ": 12, "hole_masses_by_direction_mₑ": {"along a": 4.6, "at 6° from [01−1]": 38, "at 7° from [011]": "over 50"}, "hole_density_of_states_mass_mₑ": 14, "effective_density_of_valence_states_at_300_K_per_cm3": 1.3e+21, "valence_top_at": "zone-boundary point k = (0.5, 0.5, 0)", "distance_to_the_next_valence_band_eV": 0.59}, "ground_state": {"method": "r²SCAN+rVV10", "program": "dft", "energy_above_hull_meV_per_atom": 225, "magnetic_order": "none"}, "notes_on_the_results": {"notes": ["Electrons, whose edge lies at the zone-boundary point k = (0, 0.5, 0.5): 0.72 mₑ at 4° from a, 5.49 along b and 180 normal to the ab plane, with a harmonic mean of 1.91. Their density-of-states mass, with all bands and valleys, is 4.61 mₑ. At the edge's own wavevector, the next band lies 2.90 eV higher. Among the states within 0.1 eV of the edge, that vertical distance falls to about 2.72 eV.", "Holes, whose edge lies at the zone-boundary point k = (0.5, 0.5, 0): 4.61 mₑ along a, 38.4 at 6° from [01−1] and 260 at 7° from [011], with a harmonic mean of 12.2. Their density-of-states mass, with all bands and valleys, is 13.6 mₑ. At the edge's own wavevector, the next band lies 0.81 eV lower. Among the states within 0.1 eV of the edge, that vertical distance falls to about 0.59 eV."], "on_the_method": {"known_error": "We have no test on crystals of molecules or on bands as narrow as its holes', whose masses depend strongly on the functional, and whose real carriers often hop as small polarons."}}, "run_times": {"this_property": ["r²SCAN+rVV10 single point with band energies, 6 runs (30 atoms, 36 k-points): from 6 s (bands at 2 k-points) to 20 s (bands at 294 k-points) on 16 vCPUs (AMD EPYC), summing to 85 s.", "BoltzTraP2, band interpolation and Boltzmann transport (30 atoms, 2 bands, 607 irreducible k-points): 7 s on 4 vCPUs (AMD EPYC).", "Together these used 23 vCPU-minutes."]}}